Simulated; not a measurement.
{"material": "LaC₂ on GaN(0001)", "family": "contacts to nitride semiconductors", "design": {"semiconductor": "GaN", "face": "(0001)", "contact": "LaC2"}, "name": "LaC₂ on GaN(0001)", "semiconductor": "GaN", "semiconductor_face": "(0001)", "contact": "LaC2", "contact_structure": "relaxed from COD 4124622", "contact_space_group": "I4/mmm", "spin": "none, so any magnetic order is left out", "terminating_element": null, "segregated_element": null, "method": "Periodic cells of alternating semiconductor and contact, each with two interfaces and its own orientation of the contact, which takes the strain. The learned potential PET-MAD chose each cell's endings and arrangement. Our DFT code then relaxed all but the semiconductor's middle in r²SCAN (PAW, 480 eV). A barrier joins r²SCAN's Fermi level to the bulk's HSE06 band edges through the electrostatic potential in that middle, with spin–orbit coupling in the valence edge. It is the named face's, and the interface energy is the mean of that face's and the opposite one's. The interface energy is against the bulk semiconductor and the strained contact, whose strain energy is the learned potential's, at the chemical potentials given, which are in the middle of any range that is left free, and against the pure element for any added atoms. That with no reservoir has each cell at the potentials that favour it least, of those that the two crystals allow. A relaxation has settled once its forces are under 0.12 eV/Å and the next step promises under 0.03 eV, or once they are under 0.35 eV/Å and two steps have gained under 0.03 eV.", "check_against_measurements": {"summary": "This method failed its comparison with measurements on such contacts. Against published electron barriers of 13 contacts on GaN and AlN, it was 1.16 eV off (root mean square), though studies of n-type and p-type layers differ by more than that among themselves. Within one study, the difference between two contacts was 1.00 eV off, which is worse than the 0.42 eV of predicting none. AlGaN₂, BN, most compounds and interface energies are unchecked. That comparison came before the search was made to favour stoichiometric faces, and a rerun of most of its cases was still worse than predicting none. The calculated gaps of GaN and AlN are 3.15 and 5.61 eV, against a measured 3.43 (Liu et al., MRS Proceedings) and 6.02 (Physical Review B 82, 075208, 2010). So these values are this method's, and aren't known to be a real contact's.", "properties": {}}, "notes": ["on this polar face the barrier is rough, as the potential's slope in the semiconductor's middle is followed in a straight line to the face", "every interface is clean and at 0 K; the search lets the outer 3 to 4 Å of each crystal mix, which for a reactive metal can take up most or all of the contact, as that may be only 11 Å thick", "the search is short and can miss the lowest arrangement, and the barriers have no image lowering or band bending", "the k-mesh is shifted to leave out the zone's centre, so states at a band's very edge aren't sampled; a negative barrier means that the Fermi level lies in the band, and its size is rough", "VASP supplied the band edges' small steps from the k-mesh to the true extrema, and the spin–orbit shift", "in choosing the cells, any more or less N than a stoichiometric face has was priced at whichever end of the semiconductor's range of chemical potentials favours it least", "the search could add or remove outer atoms, so the element that meets the contact needn't be the one that usually ends this face"], "caution": "Some of these results are doubtful; see the notes after them.", "electron_barrier_eV": 0.82, "hole_barrier_eV": 2.34, "hse06_band_gap_eV": 3.15, "interface_energy_J_per_m2": 1.02, "interface_energy_with_no_reservoir_J_per_m2": 1.65, "values_are": "means over the cells", "cells_without_a_result": 0, "barrier_standard_error_eV": 0.82, "barrier_standard_error_is": "from these cells' scatter", "chemical_potentials_against_the_elements_eV": {"Ga": -0.65, "N": -0.65, "La": -0.6, "C": -0.3}, "cells": [{"contact_face": "(001)", "contact_strains_percent": [-1.2, -5.0], "area_angstrom2": 44.0, "formula": "C27Ga40La16N43", "electron_barrier_eV": -0.0, "hole_barrier_eV": 3.15, "interface_energy_J_per_m2": 0.83, "rough_electron_barrier_at_the_opposite_face_eV": 0.39, "depth_of_the_deepest_atom_whose_bonding_differs_from_the_bulks_angstrom": 5.2, "k_mesh": [6, 4, 1], "largest_force_eV_per_angstrom": 0.068, "relaxation_settled": true, "thickest_mixed_layer_angstrom": 1.5, "contact_atoms": 43, "contact_atoms_over_3.6_angstrom_from_the_semiconductors": 27, "structure_from_the_learned_potential": {"lattice_angstrom": [[0.0, 5.523, 0.0], [-7.971, -2.761, 0.0], [-3.968, -4.519, 39.521]], "species": ["C", "C", "C", "C", "C", "C", "La", "La", "La", "N", "N", "N", "N", "N", "Ga", "Ga", "Ga", "Ga", "Ga", "N", "N", "N", "N", "N", "Ga", "Ga", "Ga", "Ga", "Ga", "N", "N", "N", "N", "N", "Ga", "Ga", "Ga", "Ga", "Ga", "N", "N", "N", "N", "N", "Ga", "Ga", "Ga", "Ga", "Ga", "N", "N", "N", "N", "N", "Ga", "Ga", "Ga", "Ga", "Ga", "N", "N", "N", "N", "N", "Ga", "Ga", "Ga", "Ga", "Ga", "N", "N", "N", "N", "N", "Ga", "Ga", "Ga", "Ga", "Ga", "Ga", "Ga", "N", "Ga", "Ga", "N", "N", "N", "N", "Ga", "La", "N", "N", "N", "C", "C", "C", "C", "La", "La", "La", "C", "C", "C", "C", "C", "La", "La", "La", "C", "C", "C", "C", "C", "C", "La", "La", "La", "C", "C", "C", "C", "C", "C", "La", "La", "La"], "cartesian_positions_angstrom": [[-0.559, 4.663, -15.063], [-3.218, 1.908, -15.073], [-5.873, -0.845, -15.04], [-0.96, 4.136, -13.9], [-3.621, 1.394, -13.906], [-6.26, -1.346, -13.863], [-6.352, 1.206, -12.74], [-1.102, 1.137, -12.689], [-3.645, 3.888, -12.689], [-1.614, 2.689, -10.823], [-3.163, -0.073, -10.82], [-4.803, 2.77, -10.795], [-7.939, -2.746, -10.79], [-6.377, 0.094, -10.655], [-3.217, 1.777, -10.109], [-1.556, 4.54, -10.109], [-4.811, -0.892, -10.019], [-7.938, -0.89, -10.012], [-6.374, 1.94, -9.923], [-3.195, 1.83, -8.152], [-1.581, 4.591, -8.152], [-4.781, -0.919, -8.1], [0.003, 1.843, -8.095], [-6.374, 1.863, -8.033], [-3.171, -0.002, -7.478], [-1.607, 2.76, -7.476], [-6.373, 0.001, -7.436], [-4.756, 2.765, -7.438], [-0.021, 0.004, -7.437], [-6.375, -0.001, -5.502], [-3.183, -0.0, -5.53], [-4.773, 2.763, -5.503], [-0.007, 0.002, -5.502], [-1.597, 2.761, -5.528], [-0.004, 1.845, -4.864], [-4.776, -0.917, -4.864], [-6.375, 1.845, -4.865], [-1.598, 4.598, -4.865], [-3.182, 1.837, -4.865], [0.0, 1.841, -2.917], [-4.783, -0.92, -2.917], [-6.377, 1.841, -2.917], [-1.594, 4.602, -2.917], [-3.188, 1.841, -2.917], [-6.377, 0.0, -2.277], [-3.188, 0.0, -2.277], [-4.783, 2.761, -2.277], [0.0, 0.0, -2.277], [-1.594, 2.761, -2.277], [-6.377, 0.0, -0.32], [-3.188, 0.0, -0.32], [-4.783, 2.761, -0.32], [0.0, 0.0, -0.32], [-1.594, 2.761, -0.32], [0.0, 1.841, 0.32], [-4.783, -0.92, 0.32], [-6.377, 1.841, 0.32], [-1.594, 4.602, 0.32], [-3.188, 1.841, 0.32], [0.0, 1.841, 2.277], [-4.783, -0.92, 2.277], [-6.377, 1.841, 2.277], [-1.594, 4.602, 2.277], [-3.188, 1.841, 2.277], [-6.377, 0.0, 2.917], [-3.188, 0.0, 2.917], [-4.783, 2.761, 2.917], [0.0, 0.0, 2.917], [-1.594, 2.761, 2.917], [-6.372, -0.009, 4.921], [-3.218, -0.001, 4.891], [-4.794, 2.772, 4.891], [0.011, -0.007, 4.958], [-1.585, 2.764, 4.874], [0.004, 1.861, 5.487], [-4.794, -0.929, 5.548], [-6.339, 1.814, 5.508], [-1.628, 4.607, 5.443], [-3.208, 1.846, 5.549], [-1.921, 2.613, 7.663], [0.009, -0.061, 7.773], [-6.304, 1.797, 7.598], [-4.543, 2.643, 7.954], [-3.21, 0.219, 7.919], [-1.657, 4.578, 7.533], [-0.08, 1.834, 7.578], [-3.106, 1.809, 9.123], [-4.781, -0.933, 7.64], [-6.42, -0.038, 8.293], [-1.413, 2.033, 10.704], [-6.884, -0.008, 10.189], [-1.21, -0.21, 11.788], [-3.18, 2.538, 12.187], [-6.77, 0.11, 11.425], [-1.475, 0.199, 12.95], [-3.857, 3.045, 13.106], [-6.869, 0.176, 12.735], [-6.883, -2.376, 13.733], [-4.213, 0.475, 13.827], [-1.416, 3.258, 14.049], [-1.573, 0.526, 14.219], [-4.374, -2.139, 14.252], [-1.593, 3.259, 16.489], [-6.944, -2.304, 16.289], [-4.317, 0.527, 16.337], [-4.287, -2.235, 17.034], [-1.632, 0.51, 17.041], [-6.944, 0.492, 17.159], [-1.637, 3.271, 17.79], [-6.952, -2.272, 17.593], [-4.299, 0.529, 17.641], [-4.303, -2.241, 19.614], [-1.638, 0.513, 19.62], [-6.944, 0.505, 19.637], [-6.955, -2.258, 20.278], [-4.303, 0.51, 20.288], [-1.632, 3.27, 20.357], [-4.305, -2.263, 20.903], [-1.646, 0.5, 20.909], [-6.954, 0.494, 20.932], [-6.963, -2.274, 23.175], [-4.302, 0.491, 23.188], [-1.656, 3.254, 23.204], [-1.672, 0.45, 23.436], [-6.989, 0.434, 23.438], [-4.331, -2.324, 23.436]]}, "structure_relaxed_in_r2scan": {"lattice_angstrom": [[0.0, 5.523, 0.0], [-7.971, -2.761, 0.0], [-3.959, -4.608, 39.553]], "species": ["C", "C", "C", "C", "C", "C", "La", "La", "La", "N", "N", "N", "N", "N", "Ga", "Ga", "Ga", "Ga", "Ga", "N", "N", "N", "N", "N", "Ga", "Ga", "Ga", "Ga", "Ga", "N", "N", "N", "N", "N", "Ga", "Ga", "Ga", "Ga", "Ga", "N", "N", "N", "N", "N", "Ga", "Ga", "Ga", "Ga", "Ga", "N", "N", "N", "N", "N", "Ga", "Ga", "Ga", "Ga", "Ga", "N", "N", "N", "N", "N", "Ga", "Ga", "Ga", "Ga", "Ga", "N", "N", "N", "N", "N", "Ga", "Ga", "Ga", "Ga", "Ga", "Ga", "Ga", "N", "Ga", "Ga", "N", "N", "N", "N", "Ga", "La", "N", "N", "N", "C", "C", "C", "C", "La", "La", "La", "C", "C", "C", "C", "C", "La", "La", "La", "C", "C", "C", "C", "C", "C", "La", "La", "La", "C", "C", "C", "C", "C", "C", "La", "La", "La"], "cartesian_positions_angstrom": [[-0.542, 4.686, -15.024], [-3.202, 1.937, -15.046], [-5.86, -0.818, -15.009], [-0.936, 4.144, -13.857], [-3.616, 1.419, -13.871], [-6.252, -1.347, -13.836], [-6.346, 1.169, -12.806], [-1.078, 1.115, -12.756], [-3.64, 3.856, -12.729], [-1.613, 2.696, -10.793], [-3.17, -0.069, -10.784], [-4.798, 2.773, -10.766], [-7.954, -2.74, -10.754], [-6.38, 0.088, -10.654], [-3.211, 1.78, -10.114], [-1.566, 4.547, -10.111], [-4.813, -0.896, -10.03], [-7.947, -0.891, -10.024], [-6.379, 1.93, -9.951], [-3.196, 1.829, -8.128], [-1.586, 4.59, -8.126], [-4.784, -0.92, -8.086], [0.0, 1.843, -8.082], [-6.376, 1.86, -8.036], [-3.176, -0.004, -7.483], [-1.608, 2.758, -7.48], [-6.376, 0.002, -7.447], [-4.762, 2.763, -7.449], [-0.02, 0.002, -7.448], [-6.376, -0.0, -5.498], [-3.185, -0.001, -5.519], [-4.776, 2.762, -5.498], [-0.006, 0.001, -5.498], [-1.598, 2.76, -5.517], [-0.004, 1.843, -4.871], [-4.778, -0.918, -4.871], [-6.377, 1.844, -4.872], [-1.598, 4.599, -4.872], [-3.185, 1.837, -4.872], [0.0, 1.841, -2.917], [-4.783, -0.92, -2.917], [-6.377, 1.841, -2.917], [-1.594, 4.602, -2.917], [-3.188, 1.841, -2.917], [-6.377, 0.0, -2.277], [-3.188, 0.0, -2.277], [-4.783, 2.761, -2.277], [0.0, 0.0, -2.277], [-1.594, 2.761, -2.277], [-6.377, 0.0, -0.32], [-3.188, 0.0, -0.32], [-4.783, 2.761, -0.32], [0.0, 0.0, -0.32], [-1.594, 2.761, -0.32], [0.0, 1.841, 0.32], [-4.783, -0.92, 0.32], [-6.377, 1.841, 0.32], [-1.594, 4.602, 0.32], [-3.188, 1.841, 0.32], [0.0, 1.841, 2.277], [-4.783, -0.92, 2.277], [-6.377, 1.841, 2.277], [-1.594, 4.602, 2.277], [-3.188, 1.841, 2.277], [-6.377, 0.0, 2.917], [-3.188, 0.0, 2.917], [-4.783, 2.761, 2.917], [0.0, 0.0, 2.917], [-1.594, 2.761, 2.917], [-6.37, -0.006, 4.907], [-3.218, -0.003, 4.878], [-4.81, 2.763, 4.886], [0.008, -0.008, 4.893], [-1.55, 2.781, 4.816], [0.008, 1.828, 5.53], [-4.801, -0.935, 5.542], [-6.389, 1.823, 5.577], [-1.602, 4.617, 5.486], [-3.177, 1.865, 5.512], [-1.956, 2.568, 7.545], [-0.103, -0.097, 8.447], [-6.348, 1.77, 7.574], [-4.727, 2.627, 8.091], [-3.237, 0.008, 8.038], [-1.735, 4.518, 7.457], [-0.135, 1.824, 7.494], [-3.203, 1.724, 8.935], [-4.848, -0.987, 7.645], [-6.537, -0.056, 8.258], [-1.329, 1.833, 10.581], [-6.85, -0.127, 10.187], [-1.213, -0.191, 11.921], [-3.197, 2.442, 12.055], [-6.755, 0.084, 11.419], [-1.49, 0.261, 13.064], [-3.846, 2.983, 12.97], [-6.839, 0.204, 12.724], [-6.865, -2.368, 13.678], [-4.248, 0.478, 13.903], [-1.472, 3.27, 14.016], [-1.583, 0.57, 14.331], [-4.316, -2.133, 14.126], [-1.53, 3.257, 16.49], [-6.906, -2.309, 16.278], [-4.295, 0.523, 16.396], [-4.242, -2.231, 17.007], [-1.627, 0.538, 17.038], [-6.91, 0.498, 17.22], [-1.602, 3.315, 17.788], [-6.921, -2.269, 17.579], [-4.278, 0.527, 17.703], [-4.266, -2.249, 19.573], [-1.601, 0.537, 19.617], [-6.925, 0.514, 19.669], [-6.93, -2.269, 20.259], [-4.275, 0.486, 20.268], [-1.614, 3.269, 20.332], [-4.289, -2.325, 20.866], [-1.629, 0.472, 20.909], [-6.939, 0.438, 20.963], [-6.922, -2.305, 23.254], [-4.267, 0.471, 23.284], [-1.617, 3.242, 23.293], [-1.634, 0.425, 23.418], [-6.957, 0.401, 23.447], [-4.29, -2.348, 23.39]]}}, {"contact_face": "(110)", "contact_strains_percent": [-1.2, -3.0], "area_angstrom2": 35.2, "formula": "C15Ga36La10N38", "electron_barrier_eV": 1.63, "hole_barrier_eV": 1.52, "interface_energy_J_per_m2": 1.21, "rough_electron_barrier_at_the_opposite_face_eV": 1.5, "depth_of_the_deepest_atom_whose_bonding_differs_from_the_bulks_angstrom": 5.2, "k_mesh": [6, 4, 1], "largest_force_eV_per_angstrom": 0.104, "relaxation_settled": true, "thickest_mixed_layer_angstrom": 1.2, "contact_atoms": 25, "contact_atoms_over_3.6_angstrom_from_the_semiconductors": 13, "structure_from_the_learned_potential": {"lattice_angstrom": [[0.0, 5.523, 0.0], [-6.377, 0.0, 0.0], [2.495, 3.119, 37.991]], "species": ["C", "C", "C", "La", "La", "C", "C", "C", "C", "N", "La", "La", "N", "N", "N", "N", "Ga", "Ga", "Ga", "Ga", "N", "N", "N", "N", "Ga", "Ga", "Ga", "Ga", "N", "N", "N", "N", "Ga", "Ga", "Ga", "Ga", "N", "N", "N", "N", "Ga", "Ga", "Ga", "Ga", "N", "N", "N", "N", "Ga", "Ga", "Ga", "Ga", "N", "N", "N", "N", "Ga", "Ga", "Ga", "Ga", "N", "N", "N", "N", "Ga", "Ga", "Ga", "Ga", "Ga", "Ga", "N", "N", "N", "N", "Ga", "Ga", "Ga", "Ga", "N", "N", "N", "N", "Ga", "Ga", "La", "La", "N", "La", "La", "C", "C", "C", "C", "La", "La", "C", "C", "C", "C"], "cartesian_positions_angstrom": [[-3.631, 4.704, -16.629], [-1.082, 2.082, -16.525], [-6.216, 1.911, -16.422], [-3.653, 1.945, -16.246], [-0.464, 4.736, -16.125], [-4.191, 4.611, -15.422], [-4.908, 4.495, -14.335], [-1.444, 0.05, -13.94], [-2.409, 0.889, -13.833], [-3.379, 1.695, -13.767], [-5.698, 1.012, -12.769], [-2.905, 3.83, -12.55], [-4.774, 2.729, -10.829], [-1.593, 2.782, -10.743], [-3.208, 5.465, -10.744], [-6.352, 0.051, -10.687], [-3.189, 1.782, -10.098], [-4.804, 4.564, -10.054], [-1.542, 4.643, -10.017], [-0.014, 1.906, -9.995], [-3.187, 1.835, -8.125], [-4.784, 4.59, -8.102], [-1.586, 4.609, -8.082], [0.004, 1.854, -8.068], [-3.191, 0.002, -7.471], [-1.606, 2.762, -7.46], [-4.767, 2.759, -7.454], [-6.366, 0.001, -7.455], [-3.188, 0.001, -5.514], [-4.778, 2.761, -5.504], [0.004, 0.0, -5.504], [-1.597, 2.761, -5.508], [-4.779, 4.603, -4.869], [0.001, 1.843, -4.872], [-1.594, 4.603, -4.872], [-3.186, 1.839, -4.868], [-4.783, 4.602, -2.917], [0.0, 1.841, -2.917], [-1.594, 4.602, -2.917], [-3.188, 1.841, -2.917], [-3.188, 0.0, -2.277], [-4.783, 2.761, -2.277], [0.0, 0.0, -2.277], [-1.594, 2.761, -2.277], [-3.188, 0.0, -0.32], [-4.783, 2.761, -0.32], [0.0, 0.0, -0.32], [-1.594, 2.761, -0.32], [-4.783, 4.602, 0.32], [0.0, 1.841, 0.32], [-1.594, 4.602, 0.32], [-3.188, 1.841, 0.32], [-4.783, 4.602, 2.277], [0.0, 1.841, 2.277], [-1.594, 4.602, 2.277], [-3.188, 1.841, 2.277], [-3.188, 0.0, 2.917], [-4.783, 2.761, 2.917], [0.0, 0.0, 2.917], [-1.594, 2.761, 2.917], [-3.228, 0.05, 4.962], [-4.742, 2.714, 4.815], [-0.049, -0.05, 4.809], [-1.557, 2.81, 4.966], [-4.846, 4.555, 5.497], [0.059, 1.787, 5.487], [-1.633, 4.682, 5.616], [-3.155, 1.92, 5.618], [-4.855, 3.564, 7.742], [0.087, 0.789, 7.738], [-3.171, 2.413, 7.682], [-1.609, 5.177, 7.675], [-6.316, 2.555, 8.589], [-4.841, 5.32, 8.62], [-1.68, 3.443, 8.524], [-3.097, 0.674, 8.527], [-6.251, 2.562, 10.468], [-4.906, 5.343, 10.498], [-1.655, 3.499, 10.621], [-3.11, 6.235, 10.638], [-6.287, 0.86, 11.395], [-4.88, 3.597, 11.365], [-1.516, 5.287, 11.423], [-3.237, 2.513, 11.414], [-0.874, 2.475, 13.264], [-3.995, 5.051, 13.326], [-1.644, 4.967, 13.407], [-1.155, 5.101, 15.834], [-4.279, 2.311, 16.128], [-4.975, 5.083, 15.952], [-0.446, 2.328, 15.949], [-1.733, 2.327, 15.944], [-3.69, 5.074, 16.032], [-1.109, 2.323, 18.844], [-4.318, 5.085, 18.771], [-4.934, 2.331, 18.907], [-1.763, 5.089, 18.792], [-3.662, 2.331, 18.908], [-0.495, 5.079, 18.767]]}, "structure_relaxed_in_r2scan": {"lattice_angstrom": [[0.0, 5.523, 0.0], [-6.377, 0.0, 0.0], [2.434, 3.196, 37.973]], "species": ["C", "C", "C", "La", "La", "C", "C", "C", "C", "N", "La", "La", "N", "N", "N", "N", "Ga", "Ga", "Ga", "Ga", "N", "N", "N", "N", "Ga", "Ga", "Ga", "Ga", "N", "N", "N", "N", "Ga", "Ga", "Ga", "Ga", "N", "N", "N", "N", "Ga", "Ga", "Ga", "Ga", "N", "N", "N", "N", "Ga", "Ga", "Ga", "Ga", "N", "N", "N", "N", "Ga", "Ga", "Ga", "Ga", "N", "N", "N", "N", "Ga", "Ga", "Ga", "Ga", "Ga", "Ga", "N", "N", "N", "N", "Ga", "Ga", "Ga", "Ga", "N", "N", "N", "N", "Ga", "Ga", "La", "La", "N", "La", "La", "C", "C", "C", "C", "La", "La", "C", "C", "C", "C"], "cartesian_positions_angstrom": [[-3.39, 4.603, -16.564], [-1.09, 2.026, -16.493], [-6.217, 1.902, -16.443], [-3.654, 1.866, -16.292], [-0.53, 4.717, -16.138], [-4.13, 4.589, -15.46], [-4.93, 4.593, -14.416], [-1.448, 0.069, -13.917], [-2.398, 0.926, -13.818], [-3.37, 1.731, -13.777], [-5.695, 0.984, -12.772], [-2.922, 3.847, -12.578], [-4.786, 2.746, -10.818], [-1.599, 2.791, -10.751], [-3.222, 5.476, -10.743], [-6.361, 0.053, -10.688], [-3.197, 1.797, -10.111], [-4.811, 4.574, -10.049], [-1.557, 4.645, -10.028], [-0.025, 1.917, -10.007], [-3.195, 1.84, -8.127], [-4.792, 4.594, -8.093], [-1.596, 4.612, -8.088], [-0.004, 1.856, -8.075], [-3.199, 0.006, -7.472], [-1.613, 2.765, -7.463], [-4.775, 2.76, -7.455], [-6.376, 0.004, -7.456], [-3.192, 0.004, -5.515], [-4.782, 2.762, -5.505], [-0.002, 0.004, -5.506], [-1.6, 2.764, -5.51], [-4.783, 4.606, -4.869], [-0.003, 1.846, -4.87], [-1.598, 4.606, -4.871], [-3.19, 1.842, -4.866], [-4.783, 4.602, -2.917], [0.0, 1.841, -2.917], [-1.594, 4.602, -2.917], [-3.188, 1.841, -2.917], [-3.188, 0.0, -2.277], [-4.783, 2.761, -2.277], [0.0, 0.0, -2.277], [-1.594, 2.761, -2.277], [-3.188, 0.0, -0.32], [-4.783, 2.761, -0.32], [0.0, 0.0, -0.32], [-1.594, 2.761, -0.32], [-4.783, 4.602, 0.32], [0.0, 1.841, 0.32], [-1.594, 4.602, 0.32], [-3.188, 1.841, 0.32], [-4.783, 4.602, 2.277], [0.0, 1.841, 2.277], [-1.594, 4.602, 2.277], [-3.188, 1.841, 2.277], [-3.188, 0.0, 2.917], [-4.783, 2.761, 2.917], [0.0, 0.0, 2.917], [-1.594, 2.761, 2.917], [-3.224, 0.049, 4.942], [-4.751, 2.708, 4.81], [-0.049, -0.052, 4.805], [-1.569, 2.808, 4.959], [-4.843, 4.553, 5.52], [0.05, 1.784, 5.471], [-1.635, 4.689, 5.609], [-3.167, 1.919, 5.615], [-4.846, 3.592, 7.73], [0.079, 0.765, 7.749], [-3.178, 2.411, 7.704], [-1.62, 5.182, 7.695], [-6.323, 2.559, 8.549], [-4.843, 5.328, 8.66], [-1.695, 3.434, 8.517], [-3.109, 0.676, 8.538], [-6.24, 2.571, 10.424], [-4.916, 5.349, 10.526], [-1.656, 3.485, 10.642], [-3.117, 6.232, 10.73], [-6.281, 0.896, 11.394], [-4.916, 3.613, 11.412], [-1.482, 5.292, 11.409], [-3.265, 2.518, 11.479], [-0.741, 2.56, 13.223], [-3.883, 5.096, 13.306], [-1.6, 4.906, 13.396], [-1.115, 5.13, 15.923], [-4.218, 2.36, 16.163], [-4.937, 5.121, 15.931], [-0.389, 2.355, 15.931], [-1.681, 2.351, 15.968], [-3.648, 5.126, 16.031], [-1.054, 2.332, 18.771], [-4.287, 5.116, 18.733], [-4.888, 2.357, 18.894], [-1.729, 5.094, 18.788], [-3.606, 2.357, 18.902], [-0.453, 5.097, 18.774]]}}], "notes_on_the_results": {"notes": ["at electron barriers under 0.29 eV the Fermi level is inside r²SCAN's own conduction band, whose electrons may hold the barrier up", "the search could add or remove atoms at the chemical potentials given, as if from a reservoir, and the interface energy includes what that gained; had the two crystals been their only source, with pure elements left over, the same cells would give 1.65 J/m², or less if those elements reacted in turn"]}, "run_times": ["structure search with the learned potential PET-MAD, 2 runs (99 to 126 atoms): 565 to 823 s each on 16 vCPUs (AMD EPYC).", "r²SCAN relaxation in our DFT code, 2 runs (99 to 126 atoms): 94 to 376 s each on 16 vCPUs (AMD EPYC).", "r²SCAN single point in our DFT code (126 atoms): 634 s on 16 vCPUs (Intel Xeon).", "r²SCAN single point in our DFT code (99 atoms): 83 s on 16 vCPUs (AMD EPYC)."]}